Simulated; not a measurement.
{"formula": "Cs3SrCu2Br9", "space_group": "P-3m1", "property": "magnetic ground state among collinear orders", "method": {"name": "r²SCAN+rVV10", "program": "dft", "known_error": "On insulators without a U in our tests, it told rightly whether a magnet has a net moment or is an antiferromagnet in 124 of 135, missed measured ordered moments by 0.4 μB on average, and gave an order to 9 of 22 that really have none. Its competing phases and elements may have used any of our builds. Put on one zero, their energies agreed within 0.13 meV per atom in nine of ten, but about one magnetic run in fifty ended in another state."}, "notes": ["The moments are spins alone, and a site's is that within a sphere whose radius is about 0.4 of its atom's shortest bond.", "A label such as Br1 counts that element's sites, in the structure's order.", "Without a U, the gap in r²SCAN+rVV10 of a compound with moments on an open d shell can be several times too narrow."], "caution": "Some of these results are doubtful; see the notes after them.", "structure": {"cell": {"a": 7.613, "c": 9.438}, "sites": [["Cs", "1a", 0, 0, 0], ["Cs", "2d", "1/3", "2/3", 0.3276], ["Sr", "1b", 0, 0, 0.5], ["Cu", "2d", "1/3", "2/3", 0.8495], ["Br", "3e", 0.5, 0, 0], ["Br", "6i", 0.1772, 0.8228, 0.6888]], "relaxed_in": "r²SCAN+rVV10", "starting_structure": "a calculated one from the Alexandria database"}, "values": {"magnetic_order": "antiferromagnetic", "kind_of_order_is_decided_in_this_method": false, "net_moment_μB_per_formula_unit": 0.0, "site_moments_μB": {"Cu": [0.42, -0.42], "Br1": [0.12, -0.12, 0.0], "Br2": [0.06, -0.06, 0.03, -0.03]}, "list_of_orders": [{"order": "the ground state's order (spins opposed in 1/3 of the Cu–Cu pairs at 5.25 Å and 1/3 at 7.89 Å)", "energy_meV_per_magnetic_atom": -22}, {"order": "spins opposed in 1/3 of the Cu–Cu pairs at 5.25 Å and 2/3 at 7.89 Å", "energy_meV_per_magnetic_atom": -16.0}, {"order": "parallel spins", "energy_meV_per_magnetic_atom": 0}, {"order": "spins opposed in none of the Cu–Cu pairs at 5.25 Å and all at 7.89 Å", "energy_meV_per_magnetic_atom": 0.6}]}, "ground_state": {"method": "r²SCAN+rVV10", "program": "dft", "energy_above_hull_meV_per_atom": 56}, "notes_on_the_results": {"notes": ["By their coarse meshes of k-points, the list's energies can be several meV off.", "The magnetic order is undecided, since the states that were compared may fill their orbitals differently. The values are for the one that ends lowest. Spins are opposed in 1/3 of the Cu–Cu pairs at 5.23 Å. The spins form (100) layers 2.2 to 4.4 Å apart, two up and two down. The pairs that Br bridges at over 140° are Cu–Br–Cu at 5.23 Å (180°), 1/3 opposed.", "This is the lowest state found from nine collinear starts. The list's distances and energies, per Cu, are from rougher runs with fewer k-points, on the structure relaxed from parallel spins. With the two compared states relaxed and with the full k-points, this state lies 28 meV per Cu below parallel spins. The list leaves out further states, from +9.0 up.", "This order drops a symmetry axis through the Cu ions, whose partly filled d level can then take a filling of its orbitals that parallel spins may have missed. So its difference from parallel spins may not be a coupling of the spins, and the order is in doubt.", "In its magnetic order, a distortion strains the crystal by up to 1.2% and shifts atoms by up to 0.04 Å, which is averaged out in the structure that is given. Before that averaging, Cu has 6 Br (1 at 2.49, 3 at 2.59 and 2 at 2.63 Å)."]}}